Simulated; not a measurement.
{"formula": "Cu2ZnMnTe4", "space_group": "I-42m", "property": "plasma frequency and Fermi velocity", "method": {"name": "r²SCAN+rVV10", "program": "The DFT code and BoltzTraP2 26.3.1", "known_error": "In our tests on 28 metals, its plasma frequencies missed the measured ones by 13% in the median and were mostly too high, most of all in the magnets Fe and FeSn, at 1.7 and 2.6 times the measured."}, "notes": ["BoltzTraP2 interpolated the bands from 625 irreducible k-points. The sums over the Fermi surface are at 300 K, without spin–orbit coupling. The plasma frequency is Drude's, unscreened. All electrons are taken to have one mean free path λ, which isn't calculated. Correlations that make electrons heavier are left out.", "These are the figures of the magnetic order that is given, and can change much with that order.", "The remaining notes are on the crystal's structure and ground state.", "r²SCAN+rVV10 can give a metal moments that are too large, or that the real one lacks, and can choose the wrong order."], "values": {"plasma_frequency_eV": 2.8, "rms_fermi_velocity_1e5_m_per_s": 3.93, "resistivity_times_mean_free_path_1e-16_ohm_m2": 30.2, "lowest_plasma_frequency_eV": 2.77, "highest_plasma_frequency_eV": 2.85, "resistivity_times_mean_free_path_along_best_axis_1e-16_ohm_m2": 29.7, "resistivity_times_mean_free_path_along_worst_axis_1e-16_ohm_m2": 31.3, "spin_polarisation_of_current_percent": 91}, "structure": {"cell": {"a": 5.974, "c": 11.982}, "sites": [["Cu", "4d", 0, 0.5, 0.25], ["Zn", "2a", 0, 0, 0], ["Mn", "2b", 0, 0, 0.5], ["Te", "8i", 0.2514, 0.2514, 0.3686]], "relaxed_in": "r²SCAN+rVV10", "starting_structure": "a calculated one from the Open Quantum Materials Database"}, "ground_state": {"method": "r²SCAN+rVV10", "program": "dft", "energy_above_hull_meV_per_atom": 76, "magnetic_order": "ferromagnetic"}, "notes_on_the_results": {"notes": ["The plasma frequency is 2.77 eV in the ab plane and 2.85 along c, with a root mean square of 2.80.", "The resistivity times λ is 29.7 × 10⁻¹⁶ Ω m² in the ab plane and 31.3 along c, with a harmonic mean of 30.2.", "The mean plasma frequency is 2.73 eV for the majority spin and 0.60 eV for the minority spin, which add in squares. In these sums the two spins have 0.33 and 0.18 states per eV and atom, with root-mean-square velocities of 4.78 and 1.42 × 10⁵ m/s. With one relaxation time, the current's spin polarisation is 91%, in favour of the majority spin."]}, "run_times": {"this_property": ["r²SCAN+rVV10 single point with band energies, 7 runs (8 atoms, 720 k-points, spin-polarised): from 27 s (bands at 46 k-points) to 67 s (bands at 320 k-points) on 16 vCPUs (AMD EPYC), summing to 6.2 min.", "BoltzTraP2, band interpolation and Boltzmann transport, 4 runs (8 atoms, 9 bands): from 7 s (46 irreducible k-points) to 9 s (625 irreducible k-points) on 4 vCPUs (AMD EPYC), summing to 30 s.", "Together these used 1.7 vCPU-hours."]}}